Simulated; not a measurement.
{"material": "amorphous Ti₆₁Al₃₉ oxide", "nominal_atomic_percent": {"Al": 13.9, "O": 64.35, "Ti": 21.75}, "how_its_cells_were_made": "The learned potential PET-MAD-S 1.6 cooled 6 melts of about 101 atoms (starting temperature 2800 to 3400 K) at 61 to 75 K/ps, with its pressure corrected to DFT's, to 45% of their starting temperature, and then to 300 K in a few ps. VASP, in r²SCAN+rVV10 without spin, then relaxed each glass's atoms and volume at 0 K. Springs kept the hot anions from pairing. So fast a quench leaves more disorder than a real glass has, and the composition may really crystallise or unmix.", "cell": "Number 2 of 6. One cell's values scatter about the glass's.", "atoms_in_the_cell": {"Al": 14, "O": 65, "Ti": 22}, "structure": {"method": "A learned potential's quench, last relaxed in r²SCAN+rVV10 by our DFT code.", "cubic_cell_side_angstrom": 10.249, "positions_angstrom": {"Al": [[8.7, 6.8, 2.35], [7.67, 4.45, 0.53], [4.36, 6.75, 7.6], [9.36, 6.22, 5.22], [5.89, 6.9, 5.12], [6.04, 9.01, 7.44], [8.86, 9.26, 4.2], [7.84, 0.86, 7.64], [1.8, 5.34, 7.36], [10.18, 3.73, 9.39], [1.54, 0.05, 5.12], [4.58, 9.6, 4.47], [8.69, 1.52, 0.72], [0.82, 0.82, 2.56]], "O": [[7.56, 6.35, 4.47], [7.97, 5.16, 2.11], [4.33, 8.6, 2.73], [4.06, 7.05, 5.81], [6.01, 3.92, 0.47], [6.01, 8.51, 4.41], [6.26, 3.95, 8.01], [9.44, 7.6, 8.23], [9.35, 3.33, 7.86], [7.71, 9.48, 6.97], [1.16, 8.95, 6.34], [3.14, 3.9, 10.19], [6.94, 2.89, 3.49], [6.03, 9.48, 0.79], [0.19, 10.0, 3.96], [9.76, 2.36, 2.84], [9.96, 6.17, 3.45], [6.19, 7.09, 6.92], [8.5, 5.63, 6.75], [10.24, 2.12, 5.43], [7.93, 1.06, 9.41], [4.16, 2.16, 5.76], [8.06, 5.49, 9.44], [8.94, 3.23, 0.31], [1.0, 5.08, 8.95], [3.1, 0.32, 8.9], [0.94, 6.18, 5.97], [4.52, 8.42, 8.32], [3.73, 8.35, 0.34], [1.65, 7.28, 0.32], [6.23, 7.12, 1.48], [2.5, 7.06, 7.91], [8.11, 8.41, 2.86], [9.68, 0.57, 7.49], [6.88, 8.15, 9.03], [1.53, 9.16, 1.99], [2.1, 1.13, 6.52], [3.55, 4.37, 5.14], [1.64, 3.64, 6.68], [4.29, 3.47, 2.74], [4.64, 1.64, 0.6], [4.87, 9.91, 6.24], [7.95, 0.49, 4.28], [2.87, 9.21, 4.69], [6.26, 4.38, 5.62], [3.27, 5.9, 1.65], [7.65, 2.14, 6.35], [0.61, 4.64, 1.26], [4.98, 6.09, 9.33], [9.34, 7.47, 0.86], [9.79, 0.27, 1.24], [2.03, 1.39, 3.93], [1.64, 4.05, 3.7], [1.92, 1.52, 1.26], [5.29, 5.78, 3.73], [2.45, 6.82, 3.72], [1.09, 2.37, 9.12], [0.9, 9.25, 9.21], [7.05, 1.5, 1.4], [5.89, 0.53, 8.24], [3.76, 5.0, 7.54], [9.2, 8.06, 5.45], [5.12, 0.69, 3.41], [8.84, 4.2, 4.58], [4.23, 2.61, 8.23]], "Ti": [[4.82, 4.2, 9.41], [1.93, 5.42, 0.38], [8.59, 2.11, 4.46], [6.24, 8.6, 2.47], [4.74, 3.73, 6.52], [9.7, 8.94, 7.08], [2.83, 7.84, 2.09], [6.1, 0.79, 10.13], [3.61, 5.02, 3.34], [2.72, 1.91, 10.06], [0.5, 2.09, 7.22], [5.49, 2.08, 2.43], [0.25, 8.78, 0.62], [2.61, 8.56, 9.1], [7.87, 6.74, 8.21], [2.3, 7.5, 5.43], [4.02, 0.95, 7.34], [2.33, 2.82, 5.11], [5.46, 7.75, 10.13], [7.74, 3.92, 6.95], [6.93, 4.73, 3.79], [10.25, 4.25, 3.06]]}}, "density": {"method": "The volume that VASP's r²SCAN+rVV10 gave after the learned potential's quench.", "known_error": "It was 4% from the measured density (root mean square) in 45 oxide glasses and dense films.", "g_per_cm3": 3.81}, "thermal_conductivity": {"method": "Calculated by the harmonic theory of Allen and Feldman, in r²SCAN+rVV10 without spin, by our plane-wave PAW DFT code. That relaxed the cell's atoms again at its volume, to 0.003 eV/Å, and found its force constants by perturbation theory, at 500 eV and Γ. They were interpolated to 4×4×4 wavevectors, with the long-ranged forces of the Born charges. A mode's diffusivity sums its couplings to the others by the heat flux, and we gave that sum's delta function a Gaussian's standard deviation of 1.3 meV, which is four spacings of the lower half of the modes. The modes have Bose–Einstein statistics, and the structure is frozen at every temperature. Anharmonicity, the long free paths of sound waves, any electrons' heat and a film's interfaces are left out.", "known_error": "It usually reads low, and it failed its check on films. For about 55 bulk oxide glasses at room temperature, it gave a median 0.8 of the measured value, and 0.65 to 1.1 for eight in ten. About a quarter of those were measured as diffusivities, which we multiplied by our own heat capacities. For 19 oxide and nitride films the median was 0.8 too, but that range was 0.5 to 1.6, and it predicted the changes between one laboratory's films no better than assuming none. In–Zn and In–Ga–Zn oxides read 0.45 to 0.75, and no oxide of Hf or Zr could be checked. Other temperatures are nearly unchecked, and the cold values can be much lower still, as Si₃N₄'s was at 100 K.", "at_300_k_w_per_m_k": 1.4, "along_x_y_and_z_at_300_k_w_per_m_k": [1.31, 1.46, 1.42], "by_temperature_w_per_m_k": {"100 K": 0.573, "150 K": 0.88, "200 K": 1.11, "250 K": 1.28, "300 K": 1.4, "400 K": 1.55, "500 K": 1.64, "600 K": 1.69}}, "dielectric_response": {"method": "Perturbation theory in r²SCAN+rVV10 by our DFT code, on a shifted 2×2×2 mesh, with the ions' part from the harmonic modes at Γ. One soft mode can dominate that part in a cell.", "known_error": "These weren't themselves checked against measurements. In 356 oxide cells both constants were a median 2% above those of a method in VASP, whose static constant erred by about 25% against measured oxides. That one was 1.6 to 1.8 times too high for five of nine films with much La or Zr, and only 0.4 to 0.6 of the four highest measured constants, those of Nb₂O₅, SrTa₂O₆, LaLuO₃ and a bismuth borate.", "electronic_dielectric_constant": 4.68, "static_dielectric_constant": 23.2, "mean_born_charges_e": {"Al": 3.26, "O": -2.36, "Ti": 4.9}}, "run_times": ["r²SCAN+rVV10 relaxation, perturbation theory with a field and Allen–Feldman sums in our DFT code (101 atoms): 286 s on 16 vCPUs (AMD EPYC)."]}